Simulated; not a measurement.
{"property": "binding energies and charge levels of a defect pair", "host": "zinc-blende GaAs", "formula": "GaAs", "space_group": "F-43m", "defect": "Mg on a site of Ga next to Si on a site of As", "symbol": "Mg_Ga–Si_As", "method": "The defects' values and the gaps are calculated by DFT, and not measured. The main ones are the hybrid HSE06's, with r²SCAN's beside them where those were obtained. The program is the DFT code (and for some runs version 0.2.0), a plane-wave PAW code, at 420 eV, with one mean-value k-point in each supercell. In every functional the cell is held at r²SCAN's lattice, and the host's sites and the distances between them are r²SCAN's. At each charge r²SCAN relaxed many starts in the small cell (sites, bonds made or broken, spins and random moves), and the best of those in the main cell. HSE06 then relaxed the best few at the charges that might be stable, with further starts where a carrier might settle on one atom. In the main cell the lowest states' energies add r²SCAN's change from that k-point to a 2×2×2 mesh. Charged cells have Kumagai and Oba's correction (Phys. Rev. B 89, 195205), by our own code, with the static permittivity. Band edges are the perfect crystal's in the same functional, a hybrid's from a coarse mesh plus r²SCAN's change to a fine one, and they aren't shifted to the measured gap. As a check of the size, r²SCAN's lowest structures were relaxed again in the large cell. There is no spin–orbit coupling, dispersion term or vibrational energy. Each run's spin is collinear and fixed. Open shells with no net spin were tried only on dangling bonds in a covalent crystal, or where some moments had turned over by themselves. Holes on separate anions were mostly tried only with parallel spins, so their net spin is undecided.", "known_error": "Against 60 measured levels of pairs, most of them in Si and none a deep one in an oxide, this method's HSE06 missed by 0.09 eV on average and by at most 0.42, so close levels or spins may be in the wrong order, and 14 of the 60 came out metastable or at or beyond a band's edge. Against 18 measured binding energies HSE06 missed by 0.21 eV on average and by at most 0.74, nearly always binding too strongly. Other functionals' values weren't checked against measurements. Levels in wide-gap oxides and nitrides are probably less sure, since they move with the share of exact exchange. The large cell moved about 95% of r²SCAN's levels and bindings by 0.09 eV or less, though it tends to move a layered host's further. Searching 61 defects again, with three times the random moves, found a lower state in HSE06 for 5 of them, by 0.2 to 0.5 eV, and at 7 of 183 stable charges.", "definitions": "The two parts are nearest neighbours of their kinds of site, and an interstitial lies beside its partner or on an atom beside it. A binding energy is the separate parts' energy less the pair's, so it's positive where they attract. At a fixed charge the parts share it in the cheapest way that their counted states allow, which may leave a hole (h⁺) or an electron (e⁻) to the crystal. At a given Fermi level each has its own stable charge, and electrons come and go at that level. A neutral defect is the lowest of its neutral state and its charged ones with their carriers given to the crystal, at the band's edge or self-trapped. Each charge has the lowest sites, shape and spin that were found for it, so a level may join states on unlike sites. Levels are thermodynamic. Stable charges, structures and unlabelled values are HSE06's. A level at or just beyond an edge is of a localised state, and may lie inside the real gap, above all where HSE06's is too narrow. Another functional's values are for the same charges, from its own valence band, and may lie outside its own gap. They're left out where no such state was obtained in it, or its lowest isn't counted. A state isn't counted if a carrier has over 30% of its weight spread on the far half of the atoms, so shallow, hydrogen-like levels are missing, and such a donor or acceptor shows as charged across the gap. Nor is one in which the host breaks down at an extreme charge, by joining its anions with more holes than the parts bring or by further atoms leaving their sites, though most that have a milder charge's shape do count, as do most pairs with v_O at +2. Such states weren't searched in full. A state's energy is its cell's less the perfect cell's, with its electrons exchanged at the valence band's top and no reservoir for its atoms. Its nearest atoms are in Å from its middle. An atom's moment is the spin in its share of the cell, which can be a neighbour's dangling bond's. A small v is a vacancy.", "notes_with_values_in_HSE06_unless_they_name_another_method": [], "band_gap_eV": {"HSE06": 1.35, "r2SCAN": 0.96}, "binding_energies": {"at_fixed_charge": [{"reaction": "Mg_Ga(-1) + Si_As(-1) + 2 h⁺ → Mg_Ga–Si_As(0)", "binding_eV": {"HSE06": 0.06}}, {"reaction": "Mg_Ga(-1) + Si_As(-1) + h⁺ → Mg_Ga–Si_As(-1)", "binding_eV": {"HSE06": -0.06}}, {"reaction": "Mg_Ga(-1) + Si_As(-1) → Mg_Ga–Si_As(-2)", "binding_eV": {"HSE06": -0.86, "r2SCAN": -0.87, "r2SCAN_in_the_large_cell": -0.87}}], "by_fermi_level_in_HSE06": [{"fermi_level": "the valence band's top", "reaction": "Mg_Ga(-1) + Si_As(-1) → Mg_Ga–Si_As(0) + 2 e⁻", "binding_eV": {"HSE06": 0.06}}, {"fermi_level": "mid-gap", "reaction": "Mg_Ga(-1) + Si_As(-1) → Mg_Ga–Si_As(-1) + e⁻", "binding_eV": {"HSE06": -0.73}}, {"fermi_level": "the conduction band's bottom", "reaction": "Mg_Ga(-1) + Si_As(-1) → Mg_Ga–Si_As(-2)", "binding_eV": {"HSE06": -0.86}}], "between_neutral_defects_in_HSE06": {"binding_eV": {"HSE06": 0.06}, "with_their_carriers_in_the_crystal": ["Mg_Ga(-1)", "Si_As(-1)"]}, "further_apart_in_r2SCAN": {"charge": -2, "about": "Some pairings beyond nearest neighbours, on the nearest pair's kinds of site, each relaxed once at its spin, with no search. A negative energy means that it's bound more strongly.", "pairings": [{"sites_apart_Å": 4.7, "energy_above_the_nearest_pair_eV": {"r2SCAN": -0.66}}]}}, "stable_charges_in_HSE06": [0, -1, -2], "charge_transition_levels": [{"transition": "(0/-1)", "above_valence_band_eV": {"HSE06": 0.11, "r2SCAN": 0.01, "r2SCAN_in_the_large_cell": 0.06}, "below_conduction_band_in_HSE06_eV": 1.24}, {"transition": "(-1/-2)", "above_valence_band_eV": {"HSE06": 0.8, "r2SCAN": 0.62, "r2SCAN_in_the_large_cell": 0.63}, "below_conduction_band_in_HSE06_eV": 0.55}], "parts_alone": {"Mg_Ga": {"stable_charges_in_HSE06": [-1], "charge_transition_levels": []}, "Si_As": {"stable_charges_in_HSE06": [-1], "charge_transition_levels": []}}, "states": [{"method": "HSE06, with r²SCAN's change to the finer mesh in its energy", "charge": 0, "stable_for_fermi_levels_eV": [0.0, 0.11], "net_spin_μB": 0, "structure": "One Mg lies on a 4-fold site of Ga, with 3 As at 2.52 to 2.53 Å and 1 Si at 2.89 Å. One Si lies 0.39 Å from a 4-fold site of As, with 3 Ga at 2.38 Å and 1 Mg at 2.89 Å. Those two atoms are 2.89 Å apart.", "energy_eV": {"HSE06": 6083.044}, "of_which_Kumagai_Oba_correction_eV": 0, "nearest_atoms": ["Mg -0.84 -0.83 -0.84", "Si 0.84 0.83 0.84", "Ga 2.02 -0.86 2.02", "Ga -0.88 1.99 2.00", "Ga 2.00 1.99 -0.89", "As -2.25 0.70 -2.25", "As -2.24 -2.24 0.71", "As 0.71 -2.24 -2.24"]}, {"method": "HSE06, with r²SCAN's change to the finer mesh in its energy", "charge": -1, "stable_for_fermi_levels_eV": [0.11, 0.8], "net_spin_μB": 1, "structure": "One Si lies on a 4-fold site of As, with 3 Ga at 2.37 Å and 1 Mg at 2.68 Å. One Mg lies on a 4-fold site of Ga, with 3 As at 2.53 to 2.54 Å and 1 Si at 2.68 Å. Those two atoms are 2.68 Å apart. Its largest moments, in μB, are 0.48 on Si and 0.15 on Mg.", "energy_eV": {"HSE06": 6083.158}, "of_which_Kumagai_Oba_correction_eV": 0.12, "nearest_atoms": ["Si 0.77 0.77 0.77", "Mg -0.77 -0.77 -0.77", "Ga 2.03 -0.80 2.03", "Ga 2.03 2.02 -0.81", "Ga -0.81 2.02 2.03", "As -2.23 0.70 -2.23", "As -2.23 -2.23 0.70", "As 0.70 -2.23 -2.23"]}, {"method": "HSE06, with r²SCAN's change to the finer mesh in its energy", "charge": -2, "stable_for_fermi_levels_eV": [0.8, 1.35], "net_spin_μB": 0, "structure": "One Mg lies on a 4-fold site of Ga, with 1 Si at 2.50 Å and 3 As at 2.54 Å. One Si lies on a 4-fold site of As, with 3 Ga at 2.35 Å and 1 Mg at 2.50 Å. Those two atoms are 2.50 Å apart.", "energy_eV": {"HSE06": 6083.959}, "of_which_Kumagai_Oba_correction_eV": 0.415, "nearest_atoms": ["Mg 0.72 -0.72 0.72", "Si -0.72 0.72 -0.72", "Ga -2.07 -0.64 -2.07", "Ga -2.07 2.07 0.64", "Ga 0.64 2.07 -2.07", "As 2.19 0.74 2.19", "As 2.19 -2.19 -0.74", "As -0.74 -2.19 2.19"]}], "search": {"charges_tried": [-4, -3, -2, -1, 0, 1, 2], "r2SCAN_relaxations_in_the_small_cell": 256, "r2SCAN_relaxations_in_the_main_cell": 19, "HSE06_relaxations": 6}, "host_crystal": {"lattice": "relaxed in r²SCAN", "primitive_cell_Å": ["2.8335 -2.8335 0.0000", "-2.8335 0.0000 -2.8333", "2.8335 2.8335 0.0000"], "atoms_Å": ["Ga 0.0000 0.0000 0.0000", "As 1.4167 -1.4167 -1.4167"], "static_permittivity_in_r2SCAN_xx_yy_zz": [13.6, 13.6, 13.6], "supercells": {"small": {"atoms": 64, "nearest_image_Å": 11.3}, "main": {"atoms": 216, "nearest_image_Å": 17.0, "matrix": [[3, 6, 3], [3, 0, 3], [3, 0, -3]], "k_point": [0.23, -0.23, -0.25]}, "large": {"atoms": 440, "nearest_image_Å": 23.7}}}, "run_times": ["search of many r²SCAN relaxations, four at a time, in the small cell, 11 runs (64 atoms): 618 to 1,708 s each on 16 vCPUs (AMD EPYC, Intel Xeon).", "r²SCAN relaxation, in the main cell: 72 s on 32 vCPUs (AMD EPYC).", "r²SCAN relaxation, in the main cell, 20 runs: 7 to 190 s each on one H100.", "HSE06 band edges, in the primitive cell (2 atoms): 15 s on 32 vCPUs (AMD EPYC).", "r²SCAN band edges, in the primitive cell, 2 runs (2 atoms): 6 to 25 s each on 32 vCPUs (AMD EPYC).", "HSE06 relaxation, in the main cell, 7 runs: 16 to 49 s each on one H100.", "r²SCAN single point, in the main cell on 2×2×2 k-points: 273 s on 32 vCPUs (AMD EPYC).", "r²SCAN single point, in the main cell on 2×2×2 k-points, 8 runs: 11 to 21 s each on one H100.", "r²SCAN single point, in the main cell, 3 runs: 5 to 8 s each on one H100.", "r²SCAN relaxation, in the large cell, 4 runs: 14 to 33 s each on one H100."]}